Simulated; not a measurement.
{"formula": "CuTi2S4", "space_group": "R-3m", "property": "relaxed structure and formation energy", "method": {"name": "r²SCAN", "program": "dft", "known_error": "On compounds other than oxides and halides in our tests, it missed measured formation enthalpies by 0.06 eV per atom and volumes by 1.6% on average. Its competing phases and elements may have used any of our builds. Put on one zero, their energies agreed within 0.13 meV per atom in nine of ten, but about one magnetic run in fifty ended in another state."}, "notes": ["A learned potential took the relaxation's first steps, and DFT finished it. No distortion of lower symmetry was looked for, except any that an order of spins or orbitals brings, so the crystal may be unstable against one.", "The hull is built from a list of measured and predicted phases of these elements, in the same method. Most of those were relaxed by a learned potential and then loosely by DFT, which in a few left the potential's cell as it was.", "In our tests the cohesive energies of 22 transition metals missed by 0.4 eV per atom on average, and a compound carries its elements' errors in proportion.", "The states at the Fermi level are averaged over about 0.1 eV.", "A label such as Cu1 counts that element's sites, in the structure's order.", "The formation energy is relative to fcc Cu, ω-Ti (lower in r²SCAN than its usual form) and orthorhombic S₈.", "A real form can lie above another if it is made at high pressure or temperature. DFT can also misrank two forms, as r²SCAN puts rutile above anatase, and hcp Co above bcc.", "Without a U, r²SCAN can turn an insulating sulfide or selenide with moments into a metal, as r²SCAN did GaV₄S₈ in our tests, though most such metals had no gap in HSE06 either.", "r²SCAN can give a metal moments that are too large, or that the real one lacks, and can choose the wrong order."], "caution": "Some of these results are doubtful; see the notes after them.", "structure": {"cell": {"a": 7.022, "c": 34.694}, "sites": [["Cu", "6c", 0, 0, 0.1465], ["Cu", "6c", 0, 0, 0.3127], ["Ti", "3a", 0, 0, 0], ["Ti", "3b", 0, 0, 0.5], ["Ti", "18h", 0.1662, 0.8338, 0.2511], ["S", "6c", 0, 0, 0.2115], ["S", "6c", 0, 0, 0.3767], ["S", "18h", 0.1593, 0.8407, 0.5422], ["S", "18h", 0.1603, 0.8397, 0.9563]], "relaxed_in": "r²SCAN", "before_relaxation": {"source": "a measured one from the Crystallography Open Database", "space_group": "R-3m", "cell": {"a": 7.024, "c": 34.834}, "sites": [["Cu", "6c", 0, 0, 0.1455], ["Cu", "6c", 0, 0, 0.3124], ["Ti", "3a", 0, 0, 0], ["Ti", "3b", 0, 0, 0.5], ["Ti", "18h", 0.1622, 0.8378, 0.2523], ["S", "6c", 0, 0, 0.2111], ["S", "6c", 0, 0, 0.3768], ["S", "18h", 0.157, 0.843, 0.5423], ["S", "18h", 0.1602, 0.8398, 0.9544]]}}, "values": {"formation_energy_eV_per_atom": -1.337, "energy_above_hull_meV_per_atom": 22, "cohesive_energy_eV_per_atom": 4.92, "band_gap_eV": 0.0, "states_at_fermi_level_per_eV_per_atom": 0.41, "unenhanced_sommerfeld_coefficient_mJ_per_K2_per_mol_of_atoms": 0.97, "density_g_per_cm3": 3.87, "volume_Å3_per_atom": 17.64, "magnetic_order": "ferromagnetic", "kind_of_order_is_decided_in_this_method": false, "net_moment_μB_per_formula_unit": 0.96, "dimensions_of_bonding": 3, "is_polar": false, "nearest_neighbours_Å": {"Cu–S": 2.22, "Ti–S": 2.43}, "neighbours": {"Cu1": "4 S at 2.25 Å [CuS₄ tetrahedron]", "Cu2": "4 S (1 at 2.22 and 3 at 2.25 Å) and 3 Ti at 2.94 Å [CuS₄ tetrahedron]", "Ti1": "6 S at 2.47 Å [TiS₆ octahedron, angles 86 to 94°]", "Ti2": "6 S at 2.43 Å [TiS₆ octahedron]", "Ti3": "6 S (2 at 2.44, 2 at 2.46 and 2 at 2.47 Å) and 1 Cu at 2.94 Å [TiS₆ octahedron, angles 86 to 96°]", "S1, S2, S3 and S4": "1 Cu at 2.22 to 2.25 Å and 3 Ti at 2.43 to 2.47 Å"}, "shortest_distances_of_other_pairs_Å": {"Ti–Ti": 3.5}, "lowest_mixture_of_other_formulas": [{"formula": "CuTi3S6", "space_group": "P3m1", "share_of_atoms": 0.952, "formation_energy_eV_per_atom": -1.402, "structure_is_from": "the Materials Project"}, {"formula": "Cu", "share_of_atoms": 0.048}], "energy_above_that_mixture_meV_per_atom": -3}, "measured": ["Measured at an unlisted temperature: a = 7.024 Å and c = 34.834 Å (Inorganic Chemistry, 2004; COD 4311685). The relaxed volume is 0.5% smaller. In the measured cell, the relaxed fractional coordinates put every atom within 0.07 Å of its measured place.", "Measured on Ti2CuS4 (Fd-3m): Sommerfeld coefficient 3.41 mJ/(K² mol of atoms) (below 10 K, by relaxation calorimetry, on a polycrystal).", "Measured on Ti2CuS4 (Fd-3m): band gap 0 eV (a metal, no gap).", "Measured on CuTi2S4 (spinel, Fd-3m): band gap 0 eV (metallic, no gap).", "Measured: volume 17.72 Å³/atom (293 K, diffraction)."], "notes_on_the_results": {"notes": ["Through its 4 S, Cu1 shares corners with 12 Ti. Through its 4 S, Cu2 shares edges with 3 Ti, and corners with 6 Ti. Through its 6 S, Ti1 shares corners with 6 Cu and 12 Ti (Ti–S–Ti 133°). Through its 6 S, Ti2 shares edges with 6 Ti, and corners with 6 Cu. Through its 6 S, Ti3 shares edges with 1 Cu and 5 Ti, and corners with 4 Cu and 2 Ti (Ti–S–Ti 133°).", "The crystal lies 22 meV per atom above another structure of this formula, a measured one (COD 4311684) in space group Fd-3m. That structure has a formation energy of −1.359 eV per atom and 17.7 Å³ per atom, and is listed with 14 atoms in its primitive cell. On its own mesh of k-points, that structure's gap is zero in r²SCAN (a full calculation may find another magnetic order, and a gap that differs by about 1 eV).", "The relaxed crystal is itself among the listed phases, one from the Materials Project, and the Materials Project or the COD lists a sample in its space group.", "The magnetic order is undecided, since the lowest states are too close to rank with confidence."]}, "run_times": {"relaxation_and_ground_state": ["r²SCAN single point (28 atoms, 25 k-points, spin-polarised): 23 s on 4 vCPUs (AMD EPYC).", "r²SCAN single point, 10 runs: from 10 s (28 atoms, 108 k-points, light settings) to 92 s (56 atoms, 98 k-points, spin-polarised) on 16 vCPUs (AMD EPYC), summing to 6.1 min.", "r²SCAN relaxation (28 atoms, 108 k-points, spin-polarised, 5 steps): 39 s on 16 vCPUs (AMD EPYC).", "r²SCAN single point, 13 runs (spin-polarised, light settings): from 48 s to 13 min (both of those: 28 atoms, 108 k-points) on 16 vCPUs (AMD EPYC), summing to 70 min.", "r²SCAN single point with band energies, 2 runs (28 atoms, 196 k-points, spin-polarised): 46 s (bands at 13 k-points) and 73 s (bands at 68 k-points) on 16 vCPUs (AMD EPYC).", "Together these used 21 vCPU-hours."]}}